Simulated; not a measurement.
{"formula": "LiCe2MnS5", "space_group": "Cmc2_1", "property": "a calculation that gave no result", "of": {"calculation": "small strains"}, "method": {"name": "small strains, for the crystal as relaxed in r²SCAN", "program": "The DFT code for the ground state"}, "notes": ["The remaining notes are on the crystal's structure and ground state.", "r²SCAN leaves the 4f electron of trivalent Ce at the Fermi level, which can make an insulator a metal. A partly filled 4f shell has several states in r²SCAN, and a calculation can end in one that is up to 0.1 eV per atom above the lowest.", "Without a U, r²SCAN can turn an insulating sulfide or selenide with moments into a metal, as r²SCAN did GaV₄S₈ in our tests, though most such metals had no gap in HSE06 either.", "r²SCAN can give a metal moments that are too large, or that the real one lacks, and can choose the wrong order."], "caution": "The crystal's structure or ground state is in some doubt; see the notes after the results.", "structure": {"cell": {"a": 3.99, "b": 16.915, "c": 10.8}, "sites": [["Li", "4a", 0, 0.221, 0], ["Ce", "4a", 0, 0.1128, 0.305], ["Ce", "4a", 0, 0.1253, 0.688], ["Mn", "4a", 0, 0.4096, 0.4859], ["S", "4a", 0, 0.032, 0.0583], ["S", "4a", 0, 0.2986, 0.3445], ["S", "4a", 0, 0.3133, 0.6498], ["S", "4a", 0, 0.3582, 1.0003], ["S", "4a", 0, 0.4825, 0.2984]], "relaxed_in": "r²SCAN", "starting_structure": "a calculated one from the Alexandria database"}, "ground_state": {"method": "r²SCAN", "program": "dft", "energy_above_hull_meV_per_atom": 2, "magnetic_order": "antiferromagnetic"}, "notes_on_the_results": {"notes": ["A strained cell's electrons did not reach self-consistency.", "The remaining notes are on the crystal's structure and ground state.", "In its magnetic order, a distortion shifts atoms by up to 0.02 Å, which is averaged out in the structure that is given."]}, "run_times": {"this_calculation": ["r²SCAN relaxation in a fixed cell for the elastic constants, with its SCF unconverged, 19 runs (36 atoms, 180 k-points, spin-polarised): 14 min to 2.0 h each on 16 vCPUs, summing to 13 h.", "r²SCAN relaxation in a fixed cell for the elastic constants, 4 runs (36 atoms, 180 k-points, spin-polarised): from 48 min to 2.5 h (both of those: 7 steps) on 16 vCPUs (Intel Xeon), summing to 5.6 h.", "Together these used 302 vCPU-hours."]}}